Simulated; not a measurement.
{"material": "Pm-3m VRh₃(100) on Pnma Co₂Si(001)", "family": "joints between two conductors", "design": {"substrate": "Co2Si", "film": "VRh3", "fit": 1}, "method": "One abrupt interface between two stoichiometric slabs in vacuum, at 0 K, with the film strained to the substrate. Indices are on the axes of each space group's standard setting. Each crystal was relaxed beforehand in r²SCAN+rVV10 in VASP. The learned potential PET-MAD ranked its faces and endings, and with D3 chose the arrangement, and but for magnetic metals and some other magnets set the film's thinning and inner displacements and each slab's far face, which DFT holds as they are. r²SCAN+rVV10 in our DFT code (PAW, 480 eV, dipole correction) relaxed up to 6 Å on each side of the interface, and the same atoms of each slab alone, for up to three pairs of endings. The values are those of the pair with the highest work of separation less the cost of its two cuts, which is the potential's less what the bare slabs gain in DFT.", "check_against_measurements": {"summary": "The works were compared with published values for 30 pairs. The 6 pairs of solid elements, whose values rest on estimated surface energies, were 0.27 J/m² off (root mean square), but the 24 of a metal on a carbide, nitride or boride, mostly measured as liquid drops and then raised by 28% (the median by which the solid metals' calculated surface energies exceed their liquids' measured surface tensions), were 1.3 J/m² too high on average, and their differences hardly beat predicting none (1.15 against 1.26 J/m²). The work functions of 41 faces, nearly all of elements, were 0.31 eV off, and 0.11 eV too low on average. Works between other compounds, and the distance, are unchecked. About a fifth of the library was added after this comparison: most of its magnets, ordered alloys and semimetals, every crystal of over 24 atoms, and those with Pr, Nd or a noble gas.", "properties": {"work of separation": {"bar": "missed, with an error in a change of 1.18 J/m², against a bar of 0.45 and 1.44 for predicting no change", "least_change_taken_as_resolved": "1.45 J/m²"}, "contact potential": {"bar": "missed, with an error in a change of 0.41 eV, against a bar of 0.30 and 0.82 for predicting no change", "least_change_taken_as_resolved": "0.45 eV"}}}, "warnings": ["Co₂Si is taken to have no magnetic order, and so has no spin here, whether or not r²SCAN would give it a moment.", "Nothing tests how far the two crystals would react in time, or whether this interface could be grown. Other faces, endings or oxygen contents can give very different values."], "substrate": {"formula": "Co2Si", "space_group": "Pnma", "lattice_lengths_A": [4.798, 3.659, 6.982], "face": "(001)", "cells_in_the_ending": 1, "outer_planes_before_relaxing": "CoSi, Co at 1.1 Å, Co at 1.5 Å, CoSi at 2.4 Å", "on_the_relaxed_bare_face": "each element's outermost atom lies at a depth of 0.0 Å for Co and 0.2 Å for Si", "bare_work_function_eV": 4.79}, "film": {"formula": "VRh3", "space_group": "Pm-3m", "lattice_lengths_A": [3.769, 3.769, 3.769], "face": "(100)", "cells_in_the_ending": 1, "outer_planes_before_relaxing": "VRh, Rh₂ at 1.9 Å", "on_the_relaxed_bare_face": "each element's outermost atom lies at a depth of 0.0 Å for Rh and 0.2 Å for V", "note": "The lattice lengths are the unstrained crystal's, and the bare levels the strained film's.", "bare_work_function_eV": 5.13}, "fit": "4 cells of VRh₃(100) on 3 of Co₂Si(001), with [010] along [010], in 52.7 Å² and 136 atoms; the film is strained by −2.9% and −4.5% in the plane and +3.3% along its normal", "values": {"work_of_separation_J_per_m2": 4.82, "shortest_distance_across_A": 2.06, "contact_potential_eV": 0.34}, "standard_errors": {}, "definitions": {"work_of_separation_J_per_m2": "The energy to part the interface into two relaxed slabs, with the film still strained.", "shortest_distance_across_A": "The shortest distance between an atom of the substrate and one of the film.", "contact_potential_eV": "The film's work function less the substrate's, on the bare faces that join."}, "search": ["the learned potential PET-MAD, with D3's dispersion, relaxed 32 placings of 2 pairs of endings, and has a work of separation of 5.19 J/m² for this one", "Co₂Si ends, before relaxing and in one cell of its face, in CoSi, Co at 1.1 Å, Co at 1.5 Å, CoSi at 2.4 Å", "VRh₃ ends, before relaxing and in one cell of its face, in VRh, Rh₂ at 1.9 Å"], "other_endings": ["in the same DFT with VRh₃ ending in Rh₂, VRh at 1.9 Å, which ranks 0.42 J/m² behind: contact potential −0.07 eV and work of separation 4.40 J/m², with a bare work function of 4.72 eV for VRh₃ and Rh–Co nearest across (its joined cell's furthest atom, of Rh, moved 0.56 Å)"], "bonding": "shortest distance across 2.06 Å (V–Co, the film's atom first); contacts within 1.17 times their covalent radii and 0.7 Å of both atoms' shortest: V–Co 7.6 per nm² at 2.06–2.60 Å, V–Si 5.7 per nm² at 2.42–2.74 Å, Rh–Si 11.4 per nm² at 2.44–2.80 Å, Rh–Co 19.0 per nm² at 2.45–2.98 Å", "structure": {"cell_A": [[3.659, 0.0, 0.0], [0.0, 14.393, 0.0], [0.0, 0.0, 40.96]], "symbols": "Co Si Co Co Si Co Co Si Co Co Si Co Co Si Co Co Si Co Co Si Co Co Si Co Co Si Co Co Si Co Co Si Co Co Si Co Co Si Co Co Si Co Co Si Co Co Si Co Co Si Co Co Si Co Co Si Co Co Si Co Co Si Co Co Si Co Co Si Co Co Si Co Rh Rh V Rh Rh Rh V Rh Rh Rh V Rh Rh Rh V Rh Rh Rh V Rh Rh Rh V Rh Rh Rh V Rh Rh Rh V Rh Rh Rh V Rh Rh Rh V Rh Rh Rh V Rh Rh Rh V Rh Rh Rh V Rh Rh Rh V Rh Rh Rh V Rh Rh Rh V Rh", "substrate_atoms": 72, "positions_from_the_learned_potential_A": [[0.91, 1.4, 6.51], [0.91, 3.73, 6.67], [2.74, 0.18, 7.43], [2.74, 2.61, 7.78], [0.91, 1.5, 8.7], [0.91, 3.97, 8.96], [2.74, 0.81, 9.8], [2.74, 3.32, 10.08], [0.92, 2.22, 10.9], [0.91, 4.62, 11.33], [2.74, 0.95, 12.1], [2.74, 3.22, 12.38], [0.91, 1.57, 13.29], [0.91, 3.84, 13.58], [2.74, 0.18, 14.34], [2.75, 2.58, 14.79], [0.92, 1.47, 15.59], [0.92, 4.0, 15.9], [2.75, 0.8, 16.71], [2.75, 3.33, 17.01], [0.92, 2.22, 17.87], [0.92, 4.62, 18.43], [2.74, 0.99, 18.93], [2.75, 3.24, 19.29], [0.91, 6.2, 6.51], [0.91, 8.53, 6.67], [2.74, 4.98, 7.43], [2.74, 7.41, 7.78], [0.91, 6.3, 8.7], [0.91, 8.77, 8.96], [2.74, 5.61, 9.8], [2.74, 8.12, 10.08], [0.92, 7.02, 10.9], [0.91, 9.42, 11.33], [2.74, 5.75, 12.1], [2.74, 8.02, 12.38], [0.91, 6.37, 13.29], [0.91, 8.64, 13.58], [2.74, 4.97, 14.35], [2.74, 7.37, 14.75], [0.92, 6.26, 15.59], [0.92, 8.8, 15.86], [2.75, 5.62, 16.75], [2.75, 8.11, 16.89], [0.92, 7.05, 17.85], [0.92, 9.41, 18.26], [2.75, 5.94, 18.95], [2.75, 8.17, 19.16], [0.91, 11.0, 6.51], [0.91, 13.33, 6.67], [2.74, 9.78, 7.43], [2.74, 12.21, 7.78], [0.91, 11.1, 8.7], [0.91, 13.57, 8.96], [2.74, 10.41, 9.8], [2.74, 12.92, 10.08], [0.92, 11.82, 10.9], [0.91, 14.21, 11.33], [2.74, 10.55, 12.1], [2.74, 12.82, 12.38], [0.91, 11.17, 13.29], [0.91, 13.44, 13.58], [2.74, 9.78, 14.35], [2.75, 12.16, 14.76], [0.92, 11.08, 15.62], [0.92, 13.56, 15.85], [2.74, 10.43, 16.77], [2.75, 12.85, 16.94], [0.92, 11.81, 17.97], [0.91, 14.21, 18.18], [2.75, 10.64, 19.06], [2.75, 13.06, 19.21], [2.76, 10.5, 34.43], [0.93, 12.3, 34.45], [2.76, 12.3, 32.64], [0.92, 10.5, 32.57], [2.76, 10.5, 30.63], [0.93, 12.3, 30.64], [2.76, 12.3, 28.73], [0.93, 10.5, 28.73], [2.76, 10.5, 26.78], [0.93, 12.3, 26.78], [2.76, 12.3, 24.91], [0.92, 10.49, 24.81], [2.75, 10.5, 22.92], [0.92, 12.31, 22.87], [2.76, 12.31, 21.19], [0.92, 10.57, 20.7], [2.76, 6.9, 34.43], [0.93, 8.7, 34.45], [2.76, 8.7, 32.64], [0.92, 6.9, 32.57], [2.76, 6.9, 30.63], [0.93, 8.7, 30.64], [2.76, 8.7, 28.73], [0.93, 6.9, 28.73], [2.76, 6.9, 26.78], [0.93, 8.7, 26.78], [2.76, 8.7, 24.9], [0.92, 6.92, 24.8], [2.75, 6.89, 22.82], [0.92, 8.69, 22.8], [2.75, 8.72, 21.14], [0.92, 6.68, 20.61], [2.76, 3.31, 34.43], [0.93, 5.1, 34.45], [2.76, 5.1, 32.64], [0.92, 3.3, 32.57], [2.76, 3.3, 30.63], [0.93, 5.1, 30.64], [2.76, 5.1, 28.73], [0.93, 3.3, 28.73], [2.76, 3.3, 26.78], [0.93, 5.1, 26.78], [2.76, 5.12, 24.93], [0.92, 3.32, 24.88], [2.75, 3.31, 23.02], [0.92, 5.1, 22.89], [2.75, 4.97, 21.17], [0.92, 3.28, 20.94], [2.76, 14.1, 34.43], [0.93, 1.51, 34.45], [2.76, 1.5, 32.64], [0.92, 14.1, 32.57], [2.76, 14.1, 30.63], [0.93, 1.51, 30.64], [2.76, 1.51, 28.73], [0.93, 14.1, 28.73], [2.76, 14.1, 26.78], [0.93, 1.51, 26.78], [2.76, 1.5, 24.94], [0.92, 14.08, 24.84], [2.75, 14.11, 22.9], [0.92, 1.51, 22.95], [2.76, 1.59, 21.24], [0.92, 14.23, 20.78]], "relaxed_positions_A": [[0.91, 1.4, 6.51], [0.91, 3.73, 6.67], [2.74, 0.18, 7.43], [2.74, 2.61, 7.78], [0.91, 1.5, 8.7], [0.91, 3.97, 8.96], [2.74, 0.81, 9.8], [2.74, 3.32, 10.08], [0.92, 2.22, 10.9], [0.91, 4.62, 11.33], [2.74, 0.95, 12.1], [2.74, 3.22, 12.38], [0.91, 1.57, 13.29], [0.91, 3.84, 13.58], [2.74, 0.2, 14.35], [2.75, 2.6, 14.81], [0.92, 1.49, 15.6], [0.92, 3.99, 15.92], [2.75, 0.82, 16.72], [2.75, 3.34, 17.08], [0.92, 2.19, 17.91], [0.92, 4.61, 18.53], [2.74, 0.9, 18.97], [2.75, 3.13, 19.35], [0.91, 6.2, 6.51], [0.91, 8.53, 6.67], [2.74, 4.98, 7.43], [2.74, 7.41, 7.78], [0.91, 6.3, 8.7], [0.91, 8.77, 8.96], [2.74, 5.61, 9.8], [2.74, 8.12, 10.08], [0.92, 7.02, 10.9], [0.91, 9.42, 11.33], [2.74, 5.75, 12.1], [2.74, 8.02, 12.38], [0.91, 6.37, 13.29], [0.91, 8.64, 13.58], [2.74, 4.99, 14.36], [2.74, 7.38, 14.77], [0.92, 6.25, 15.61], [0.92, 8.8, 15.87], [2.75, 5.61, 16.78], [2.75, 8.11, 16.94], [0.92, 7.03, 17.89], [0.92, 9.4, 18.28], [2.75, 5.99, 18.98], [2.75, 8.22, 19.23], [0.91, 11.0, 6.51], [0.91, 13.33, 6.67], [2.74, 9.78, 7.43], [2.74, 12.21, 7.78], [0.91, 11.1, 8.7], [0.91, 13.57, 8.96], [2.74, 10.41, 9.8], [2.74, 12.92, 10.08], [0.92, 11.82, 10.9], [0.91, 14.21, 11.33], [2.74, 10.55, 12.1], [2.74, 12.82, 12.38], [0.91, 11.17, 13.29], [0.91, 13.44, 13.58], [2.74, 9.8, 14.36], [2.74, 12.18, 14.77], [0.92, 11.07, 15.62], [0.92, 13.58, 15.85], [2.75, 10.44, 16.79], [2.75, 12.87, 16.97], [0.92, 11.78, 17.99], [0.92, 14.18, 18.18], [2.75, 10.62, 19.1], [2.75, 12.99, 19.26], [2.75, 10.49, 34.51], [0.92, 12.29, 34.53], [2.75, 12.29, 32.72], [0.92, 10.49, 32.65], [2.75, 10.49, 30.71], [0.92, 12.29, 30.72], [2.75, 12.29, 28.81], [0.92, 10.49, 28.81], [2.75, 10.49, 26.86], [0.92, 12.29, 26.86], [2.75, 12.28, 24.99], [0.92, 10.48, 24.88], [2.75, 10.49, 22.94], [0.92, 12.29, 22.92], [2.75, 12.3, 21.26], [0.92, 10.56, 20.71], [2.75, 6.89, 34.51], [0.92, 8.69, 34.53], [2.75, 8.69, 32.72], [0.92, 6.89, 32.65], [2.75, 6.89, 30.71], [0.92, 8.69, 30.72], [2.75, 8.69, 28.81], [0.92, 6.89, 28.81], [2.75, 6.89, 26.86], [0.92, 8.69, 26.86], [2.75, 8.69, 24.97], [0.92, 6.91, 24.87], [2.75, 6.87, 22.9], [0.92, 8.68, 22.87], [2.75, 8.68, 21.23], [0.92, 6.67, 20.65], [2.75, 3.29, 34.51], [0.92, 5.09, 34.53], [2.75, 5.09, 32.72], [0.92, 3.29, 32.65], [2.75, 3.29, 30.71], [0.92, 5.09, 30.72], [2.75, 5.09, 28.81], [0.92, 3.29, 28.81], [2.75, 3.29, 26.86], [0.92, 5.09, 26.86], [2.75, 5.11, 25.0], [0.92, 3.3, 24.94], [2.75, 3.3, 23.05], [0.92, 5.09, 22.94], [2.75, 4.96, 21.2], [0.92, 3.29, 20.97], [2.75, 14.09, 34.51], [0.92, 1.49, 34.53], [2.75, 1.49, 32.72], [0.92, 14.09, 32.65], [2.75, 14.09, 30.71], [0.92, 1.49, 30.72], [2.75, 1.49, 28.81], [0.92, 14.09, 28.81], [2.75, 14.09, 26.86], [0.92, 1.49, 26.86], [2.75, 1.49, 25.01], [0.92, 14.07, 24.9], [2.75, 14.1, 22.95], [0.92, 1.5, 22.99], [2.75, 1.58, 21.29], [0.92, 14.22, 20.79]], "largest_force_eV_per_A": 0.04}, "notes_on_the_results": {"warnings": ["Co₂Si relaxed to a volume 6% under that of the measured structure from which it started."]}, "run_times": ["structure search with the learned potential PET-MAD and D3 (136 atoms): 274 s on 16 vCPUs (Intel Xeon).", "r²SCAN+rVV10 relaxation of a slab in our DFT code, 5 runs (64 to 136 atoms): 109 to 1,129 s each on 16 vCPUs (Intel Xeon).", "r²SCAN+rVV10 single point of a slab in our DFT code, 5 runs (64 to 136 atoms): 58 to 1,167 s each on 16 vCPUs (AMD EPYC, Intel Xeon)."]}